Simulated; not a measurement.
{"fragment": "N2O", "formula": "N2O", "covered_by": "Me-amd*, 5 in the cell, or 3.1 a nm²", "abbreviations": {"Me-amd": "N,N'-dimethylacetamidinate, C4H9N2"}, "face": "Ru(0001)", "about": "Part of a network of reactions for the thermal atomic layer deposition of Ru on itself. The slab was cut from the crystal at rev-vdW-DF2's lattice (a = 2.711, c = 4.276 Å), and is 6.4 Å thick, with its lowest 50% of atoms held. In rev-vdW-DF2's tests of this slab with Cl, CO and an adatom, a finer k-mesh than the energies' moved an energy of adsorption by up to 0.01 eV (0.5%), a wider cell (where the site was the same) by 0.01 eV (0.6%), and more held layers by 0.07 eV (3.3%), where the percentages are of those energies' mean size.", "method": "Plane-wave PAW DFT in our DFT code. rev-vdW-DF2 made the structures and vibrations, from starts that learned potentials proposed, and r²SCAN+rVV10, optB88-vdW and RPBE are single points on those structures. optB88-vdW is close kin to rev-vdW-DF2, so their agreement shows little. RPBE has no dispersion, so it binds large fragments too weakly, to the slab and to each other. A star marks what is adsorbed. Energies are electronic, with no zero-point energy unless they say so. PET-MAD ran with D3 dispersion. The slab is Ru100, with its lowest 50 atoms held, in a cell of 1.59 nm² by 27.5 Å, with a dipole correction. Its k-mesh is 2×2 shifted for structures and 3×3 shifted for energies, which are extrapolated from a Gaussian smearing of 0.2 eV. Each energy had a search for lower electronic states. rev-vdW-DF2's also tested for a magnet, and the other methods have spin only where it found one. In a bond or a structure the slab's atoms are marked (s) and the layer's (l), and z is from the slab's highest atom under the layer alone. Atoms count as bonded within 1.22 times the sum of their covalent radii plus 0.1 Å, and hollows of different stacking aren't told apart. Wavenumbers are with the slab held still, so by the reduced mass the stretch of a bond to one of its atoms is too low, by up to about half where that atom is much the lighter. The layer is held still too, so the stretch of a heavy atom's bond to one of its light atoms can be several times too low. The layer's copies are spectators, and whatever the equation names is added to them. Every structure has that same count, which stay whole on the slab but are arranged anew, and its energy is taken against the layer alone, as its own search arranged it, which needn't be the lowest way. What is added can squeeze the spectators into the rest of a small cell, which can cost more than on a wide face at this coverage. Only a metal atom that is added, bare or in a complex, may bond to spectators, and not if one of its ligands is their like. Any other bond to one counts as another species, and so as another step. Whether such a layer would form, or last at a process's temperature, isn't tested here.", "the_layer_alone_in_rev-vdW-DF2": {"copies_by_their_bonds": {"N to 1 Ru (×2)": 3, "N to 1 Ru; N to 2 Ru": 2}}, "known_errors": ["Against 9 binding energies of H, O and small molecules on Ru, Rh and Ir, derived from measurements, the mean absolute error was 0.33 eV (29% of the mean size) in rev-vdW-DF2, 0.49 (43%) in r²SCAN+rVV10, 0.33 (29%) in optB88-vdW and 0.29 (25%) in RPBE. In rev-vdW-DF2, all of them were too strong. RPBE's error is mostly that of NH₃ and two alkanes, which it binds too weakly or not at all. In rev-vdW-DF2, 7 differences between them of over 0.2 eV (0.61 on average) were 25% off, and 100% had the right sign. So rev-vdW-DF2 missed our pass mark (0.2 eV and 25%, with differences under 50% off and 85% right in sign). Trends between faces are barely tested. No measured case had a halogen, a precursor or a large ligand, or was on Mo or a compound.", "That check is of clean faces. Among spectators only two values were checked, water's binding among O on Ru and CO's barrier to burning among O on Rh (with 0.44 of a layer, against the measured 0.5), and the mean absolute error was 0.18 eV (20% of the mean size) in rev-vdW-DF2, 0.33 (37%) in r²SCAN+rVV10, 0.18 (21%) in optB88-vdW and 0.27 (30%) in RPBE. These are too few for a pass.", "A lower arrangement may exist. A fragment that is no step's reactant has seldom had such a start.", "Of 161 random states and tops on covered faces, a search twice as long from another seed found one lower by over 0.1 eV for 29 (18%), by 1.12 eV at most, and only a higher one for 25. It found one for 1 of the 2 that had none.", "In 14 random cases with no spin in the narrower cells, VASP's r²SCAN+rVV10 gave the saddles' heights over their two ends within 0.008 eV of this program's on average (1.0% of their mean size), and 0.04 eV at worst."], "search": "The learned potential PET-MAD relaxed 56 starts, and then 32 changes to the lowest. The starts brought the free molecule down onto the layer or into a hole in it, or took its poses from the clean face, so a lower form may lie behind a barrier. Some were set aside, as it bonded to a spectator (1 start). Another learned potential relaxed the lowest again. DFT relaxed 5 of the proposed structures.", "reaction": "N2O(g) → N2O*", "its_energy_eV": {"covered": {"rev-vdW-DF2": -1.23, "r²SCAN+rVV10": -1.5, "optB88-vdW": -1.21, "signs": "differ, but only by RPBE's"}, "clean": {"rev-vdW-DF2": -1.25, "r²SCAN+rVV10": -1.47, "optB88-vdW": -1.22, "RPBE": -0.2}}, "rise_from_the_clean_face_eV": {"rev-vdW-DF2": 0.02, "r²SCAN+rVV10": -0.03, "optB88-vdW": 0.01, "signs": "too near zero to tell"}, "entrance": {"about": "A rough estimate of what it costs to get through the layer. PET-MAD pressed the molecule through the layer onto the slab and lifted it off in several ways, and DFT relaxed only the highest point of the lowest one or two, with the height of its centre held and springs that keep its bonds from stretching far, which can raise it. A point whose layer then moved by over 0.8 Å is passed over, so the easiest way in may be lower. It lay 3.2 Å from the slab. That is no saddle, it includes any rearranging of the layer, and the factor has no entropy. The layer moved by up to 0.6 Å in that relaxation, so a point further in may lie higher.", "above_the_free_molecule_eV": {"r²SCAN+rVV10": 0.32, "optB88-vdW": 0.26, "RPBE": 0.97, "signs": "agree"}, "°C": [200, 300, 400], "log10_Boltzmann_factor": {"rev-vdW-DF2": [-4.1, -3.4, -2.9], "r²SCAN+rVV10": [-3.4, -2.8, -2.4], "optB88-vdW": [-2.8, -2.3, -2.0], "RPBE": [-10.4, -8.6, -7.3], "range": [7.6, 6.3, 5.3], "range_without_RPBE": [1.3, 1.1, 0.9]}}, "in_rev-vdW-DF2": {"bonded": "N to 3 Ru; N to 1 Ru; O to 1 Ru", "bonded_on_the_clean_face": "N to 3 Ru; N to 1 Ru; O to 1 Ru", "bonds_to_the_slab_Å": {"N1–Ru(s)": [2.0, 2.15, 2.22], "N2–Ru(s)": [2.18], "O3–Ru(s)": [2.1]}, "own_bonds_Å": {"N1–N2": 1.34, "N2–O3": 1.41}, "bader_charge_e": -1.31, "bader_charges_e": {"N1": -0.61, "N2": -0.06, "O3": -0.64}, "work_function_eV": {"the_layer_alone": 2.63, "with_it": 2.72}, "wavenumbers_cm-1": "163 182 270 330 422 451 641 688 955", "to_the_nearest_spectators_Å": ["N2–H(l) 2.45", "O3–H(l) 2.46", "N1–H(l) 2.64"], "structure_Å": "N1 0.00 0.00 1.33; N2 -0.83 0.83 1.97; O3 -0.36 2.16 1.96; Ru(s) -0.12 -1.73 -0.05; Ru(s) -1.51 0.57 -0.08; Ru(s) 1.29 0.53 -0.10; Ru(s) -0.14 2.89 0.01; H(l) -3.03 1.38 2.89; H(l) 1.56 1.78 3.46; H(l) 1.13 -1.32 3.31"}, "notes": ["Some of the clean face's values are from a cell of another width."], "doubts": ["Some of these results are doubtful; see the notes after them."], "notes_on_the_results": {"doubts": ["In rev-vdW-DF2 2 of 5 starts of N2O* on the clean face didn't stay as they were. The lowest of those became N2* + O*, 2.79 eV below the given state, which may be short-lived."]}, "run_times": ["a search for a fragment's layers with the learned potential PET-MAD (220 atoms): 5,787 s on 16 vCPUs (AMD EPYC).", "anneals by molecular dynamics, and relaxations with a learned potential, and not DFT (175 atoms): 136 s on one shared H100.", "relaxations with a learned potential, and not DFT, 2 runs (175 to 178 atoms): 3 to 4 s each on one shared H100.", "rev-vdW-DF2 relaxation of a slab in our DFT code, 9 runs (175 to 178 atoms): 212 to 1,266 s each on 16 vCPUs (AMD EPYC, Intel Xeon).", "rev-vdW-DF2 single point on a slab in our DFT code, with a search for lower electronic states, 4 runs (175 to 178 atoms): 58 to 1,433 s each on 16 vCPUs (AMD EPYC, Intel Xeon).", "a search for a fragment's poses with the learned potential PET-MAD (103 atoms): 631 s on 16 vCPUs (AMD EPYC).", "a search for a fragment's poses among spectators with the learned potential PET-MAD (178 atoms): 1,903 s on 16 vCPUs (Intel Xeon).", "a run of our DFT code that needed more memory, 2 runs (175 to 178 atoms): 310 to 528 s each on 16 vCPUs (AMD EPYC, Intel Xeon).", "rev-vdW-DF2 single point on a slab in our DFT code, with a search for lower electronic states, 2 runs (175 to 178 atoms): 436 to 1,927 s each on 32 vCPUs (AMD EPYC, Intel Xeon).", "r²SCAN+rVV10 single point on a slab in our DFT code, with a search for lower electronic states, 4 runs (175 to 178 atoms): 311 to 993 s each on 16 vCPUs (AMD EPYC, Intel Xeon).", "optB88-vdW single point on a slab in our DFT code, with a search for lower electronic states, 4 runs (175 to 178 atoms): 117 to 263 s each on 16 vCPUs (AMD EPYC, Intel Xeon).", "RPBE single point on a slab in our DFT code, with a search for lower electronic states, 4 runs (175 to 178 atoms): 86 to 417 s each on 16 vCPUs (AMD EPYC, Intel Xeon).", "rev-vdW-DF2 force constants of an adsorbate by finite differences in our DFT code (178 atoms): 816 s on 16 vCPUs (AMD EPYC).", "rev-vdW-DF2 relaxation with a molecule's height held in our DFT code, with the learned potential PET-MAD choosing the steps, 2 runs (178 atoms): 649 to 924 s each on 16 vCPUs (Intel Xeon)."]}